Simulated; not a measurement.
{"formula": "Sc4Rh5Cu", "space_group": "P4/mmm", "property": "optical response and colour of a metal", "method": {"name": "r²SCAN", "program": "dft", "known_error": "In our tests on 21 metals, its reflectance near 633 nm missed the measured one by 4 percentage points in the median, but by 19 to 28 in copper, TiN and AuAl₂, and in an earlier test by 38 in VN."}, "notes": ["The spectrum is that of independent particles, without local fields or spin–orbit coupling. The free electrons' damping isn't calculated, but taken as 0.1 eV. The transitions between bands are smeared by 0.1 eV, and their lifetimes, which would smooth peaks and dips, are left out.", "A reflectance is a flat surface's at normal incidence, and the colour is that of its mirror reflection in daylight. They and ε are means over polarisations. The film is free-standing and has that mean ε, and the sunlight is AM1.5G. The sphere is far smaller than the wavelength, and a value for a range is a mean over photon energy. The dip is the lowest clear local minimum from 390 to 750 nm, and its place is only rough.", "The lowest plasmon is taken as the first energy at which ε₁ rises through zero with an ε₂ under 2, or under 5 if that zero is sharp. The strongest peak of energy loss can lie far higher. Over 8 eV ε₁ often grazes zero, so the plasmon can be many eV wide, and another zero could have counted. Its energy hasn't been tested against measurement."], "values": {"unscreened_plasma_energy_of_free_electrons_eV": 4.39, "least_unscreened_plasma_energy_over_polarisations_eV": 4.14, "polarisation_of_plasmon_and_onset": "along c", "lowest_plasmon_eV": 10.7, "interband_onset_eV": null, "reflectance_percent": {"450 nm": 38, "550 nm": 45, "633 nm": 54, "650 nm": 55}, "permittivity_at_633_nm": {"ε1": -4.1, "ε2": 13}, "dip_in_reflectance": {"wavelength_nm": 430, "reflectance_percent": 37}, "interband_ε2": {"0.5 eV": 96, "0.75 eV": 48, "1 eV": 34, "1.25 eV": 27, "1.5 eV": 22, "2 eV": 13, "3 eV": 11, "5 eV": 12}, "plasmonic_quality_−ε1/ε2_at_633_nm": 0.3, "colour_CIELAB": {"L*": 74, "a*": 5, "b*": 10, "C*": 11}, "sunlight_absorbed_by_an_opaque_piece_percent": 41, "daylight_through_a_10_nm_film_percent": 37, "width_of_hyperbolic_range_eV": 0.0, "absorption_of_a_small_sphere_in_water_um2_per_um3": {"400 to 700 nm": 19, "700 to 1350 nm": 5.6}, "mean_interband_ε2_from_800_to_2500_nm": 40}, "structure": {"cell": {"a": 3.192, "c": 15.42}, "sites": [["Sc", "2g", 0, 0, 0.1054], ["Sc", "2g", 0, 0, 0.3166], ["Rh", "1c", 0.5, 0.5, 0], ["Rh", "2h", 0.5, 0.5, 0.2071], ["Rh", "2h", 0.5, 0.5, 0.4121], ["Cu", "1b", 0, 0, 0.5]], "relaxed_in": "r²SCAN", "starting_structure": "a calculated one from the Alexandria database"}, "ground_state": {"method": "r²SCAN", "program": "dft", "energy_above_hull_meV_per_atom": 26, "magnetic_order": "none"}, "notes_on_the_results": {"notes": ["The free electrons' plasma energy is 4.39 eV (4.1 across c and 4.8 along c). The plasmon is given for light polarised along c, where the crystal conducts best. That polarisation's ε₁ first rises through zero at 2.40 eV, but with an ε₂ of 9.8 that is too damped to count as a plasmon. The lowest zero that is sharp, or has little loss, is the plasmon at 10.70 eV.", "Up to 8 eV, the mean ε₂ of the transitions between bands has a local peak of 19 at 4.5 eV. For light polarised along c, the ε₂ of the transitions between bands is already over 1 at 0.3 eV, the lowest energy that is looked at, so no onset is given. A clear window, in which it stays under 1 just above the plasmon, is looked for only where the plasmon lies under 5 eV.", "At 633 nm, depending on the polarisation, it reflects 56% across c and 52% along c, a contrast of 4 points.", "The absorption of a small sphere of it in water has no strong, clear peak between 0.5 and 5 eV, but rises to 41 μm² per μm³ by 5 eV. The sphere's plasmon needs ε₁ near −3.5 and a small ε₂.", "From 2.32 eV to 2.39 eV, ε₁ is negative for one polarisation and positive for another. But to count as hyperbolic it has to be larger in size than ε₂ in both, and no such range is 0.05 eV wide. Within that stretch it comes nearest at 2.36 eV, where ε is 0.52 + 10i across c and −0.50 + 10i along c."]}, "run_times": {"this_property": ["r²SCAN single point with independent-particle optics (10 atoms, 392 k-points, 168 bands, k·p interpolation between the k-points): 2.3 min on 4 vCPUs (AMD EPYC)."]}}